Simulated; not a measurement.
{"formula": "Sr2CaO3", "space_group": "P-3m1", "property": "point defect", "of": {"defect": "Eu on Ca's site"}, "method": {"name": "HSE06 supercell at one k-point, with the atoms held where r²SCAN left them after a search in PBEsol, and corrected for its size", "program": "VASP 6.6.1, with our DFT code for the band gap and the permittivities, and pydefect 0.10.1 for the correction", "known_error": "Levels of a 4f shell weren't checked against measurement, but in r²SCAN Eu's lay 1.1 and 2.9 eV nearer the valence band, in two crystals, than an empirical model of spectra puts them."}, "notes": ["Charges from +3 to −1 were calculated, in a supercell of 54 atoms whose images lie 10.7 Å apart. There, at one mean-value k-point, away from Γ, VASP relaxed 16 defect structures with PBEsol, and then, with r²SCAN, the best at each charge that the defect held. A relaxation stops, often at its first step in the second functional, once it is predicted to gain under 4 meV more in the first or 8 meV in the second, and that gain is counted. One that runs out of steps may have up to 50 meV left. The size correction (after Kumagai and Oba) uses a static permittivity of 16.2 to 16.4 by axis.", "Where Eu has a partly filled d or f shell, its levels are less sure, since its structures and spins come from semilocal functionals, and a hybrid too can misplace such a shell. Spin–orbit coupling is left out, though it is strong in the f shell of Eu.", "Each charge's spin was set by Hund's rule. Only the nearest neighbours are listed, so longer bonds may be left out.", "The remaining notes are on the crystal's structure and ground state.", "The gap in r²SCAN is typically 20 to 30% too narrow, by our tests."], "caution": "Some of these results are doubtful; see the notes after them.", "values": {"host_band_gap_eV": 4.87, "stable_charges": [1, 0], "transition_levels": [{"charges": "+1/0", "above_valence_band_eV": 3.36, "below_conduction_band_eV": 1.51}]}, "structure": {"cell": {"a": 3.561, "c": 8.746}, "sites": [["Sr", "2d", "1/3", "2/3", 0.327], ["Ca", "1a", 0, 0, 0], ["O", "1b", 0, 0, 0.5], ["O", "2d", "1/3", "2/3", 0.8459]], "relaxed_in": "r²SCAN", "starting_structure": "a calculated one from the Open Quantum Materials Database"}, "ground_state": {"method": "r²SCAN", "program": "our DFT code", "energy_above_hull_meV_per_atom": 25, "magnetic_order": "none"}, "notes_on_the_results": {"notes": ["VASP then ran HSE06 on three of the defect's structures and on the perfect cell, with the atoms held. Those are the states that were stable in r²SCAN or might become so, with any other spin that lay lowest in PBEsol but that neither of the two could hold, and the hybrid hasn't tested any other charge. The valence-band top is the perfect cell's highest level, moved by r²SCAN's step from its k-point to the true top, and the gap of 4.9 eV is HSE06's by our DFT code.", "As the Fermi level rises through the gap, the defect's charge goes from +1 to 0. (+1/0) lies 3.36 eV above the valence-band top and 1.51 eV below the conduction-band bottom. No negative state was found to be stable in the gap.", "Counting from the valence-band top, the study from r²SCAN's energies, in the same gap, has (+2/+1) at 0.53 eV; (+1/0) at 3.12 eV.", "At a charge of +1, with six unpaired electrons and 99% of the atoms' spin on one Eu, it has 6 O at 2.39 Å, where Ca had 6 O at 2.46 Å. At a charge of 0, with seven unpaired electrons and 98% of the atoms' spin on one Eu, it has 6 O at 2.50 Å, where Ca had 6 O at 2.46 Å.", "HSE06 often makes so wide a gap too narrow, by a few tenths of an eV or, in the widest, by over 2 eV, so levels may lie further from one edge or both than is given, and one just inside the true gap may be missed."]}, "run_times": {"this_property": ["Our DFT code, r²SCAN single point (6 atoms, 144 k-points): 5 s on 4 vCPUs (AMD EPYC).", "Our DFT code, HSE06 single point with band energies (6 atoms, 81 k-points, bands at 1 k-point): 13 s on 16 vCPUs (AMD EPYC).", "Our DFT code, r²SCAN single point with band energies (6 atoms, 243 k-points, bands at 4 k-points): 5 s on 4 vCPUs (AMD EPYC).", "Our DFT code, r²SCAN DFPT Γ-point phonons, permittivity and Born charges with their ground state (6 atoms, 144 k-points, further k-points of its own for the field's response): 26 s on 4 vCPUs (AMD EPYC).", "pydefect, finite-size charge corrections, 20 runs: 2 to 3 s each on 4 vCPUs, summing to 43 s.", "Its runs, timed or not, include those on the perfect crystal, and the semilocal search for the defect's structures."]}}